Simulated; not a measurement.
{"formula": "C21H14O5", "space_group": "P-1", "property": "electric field gradients and quadrupole couplings", "method": {"name": "r²SCAN+rVV10", "program": "dft", "known_error": "In our tests on 74 crystals, 83 quadrupole couplings of various elements lay typically 10% from the measured ones, and within 25% four times in five, though small ones can be far off."}, "notes": ["The gradients are for atoms at rest. Vzz is the tensor's principal value of largest size. A coupling is the size of eQVzz/h, for the isotope's tabulated quadrupole moment Q (Stone, IAEA, INDC(NDS)-0833, 2021). A site's number counts its element's sites in the structure's order.", "Our tests had no ²H. Where water or a CH₃, NH₃ or NH₄ group turns, a measured coupling is an average, and can be far smaller.", "The remaining notes are on the crystal's structure and ground state.", "In a crystal of molecules, the gap in r²SCAN+rVV10 was typically 35 to 45% narrower than by G₀W₀ in our tests."], "caution": "Some of these results are doubtful; see the notes after them.", "structure": {"cell": {"a": 7.794, "b": 8.237, "c": 12.431, "alpha": 91.01, "beta": 107.38, "gamma": 108.05}, "sites": [["C", "2i", 0.018, 0.2699, 0.0842], ["C", "2i", 0.0226, 0.2741, 0.9717], ["C", "2i", 0.119, 0.6551, 0.417], ["C", "2i", 0.1486, 0.3915, 0.1733], ["C", "2i", 0.1314, 0.8575, 0.1113], ["C", "2i", 0.1747, 0.4049, 0.9521], ["C", "2i", 0.1638, 0.864, 0.5763], ["C", "2i", 0.1764, 0.8375, 0.4684], ["C", "2i", 0.2054, 0.4219, 0.8394], ["C", "2i", 0.2235, 0.0274, 0.6349], ["C", "2i", 0.2519, 0.9828, 0.4167], ["C", "2i", 0.2522, 0.9876, 0.9632], ["C", "2i", 0.2601, 0.9843, 0.0799], ["C", "2i", 0.2635, 0.9868, 0.3027], ["C", "2i", 0.29, 0.5223, 0.1514], ["C", "2i", 0.3031, 0.5267, 0.0422], ["C", "2i", 0.3097, 0.1696, 0.589], ["C", "2i", 0.3291, 0.1449, 0.4832], ["C", "2i", 0.3815, 0.1259, 0.274], ["C", "2i", 0.4142, 0.1273, 0.162], ["C", "2i", 0.4793, 0.2809, 0.3519], ["H", "2i", 0.036, 0.4029, 0.614], ["H", "2i", 0.1085, 0.7518, 0.6159], ["H", "2i", 0.1362, 0.3795, 0.2576], ["H", "2i", 0.106, 0.4773, 0.7848], ["H", "2i", 0.1738, 0.5807, 0.4824], ["H", "2i", 0.1864, 0.2993, 0.795], ["H", "2i", 0.1737, 0.6445, 0.3474], ["H", "2i", 0.2105, 0.0427, 0.7187], ["H", "2i", 0.3481, 0.508, 0.85], ["H", "2i", 0.3612, 0.2998, 0.6311], ["H", "2i", 0.3931, 0.6198, 0.2192], ["H", "2i", 0.4171, 0.6284, 0.0267], ["H", "2i", 0.4166, 0.2501, 0.1293], ["H", "2i", 0.4457, 0.8839, 0.8294], ["O", "2i", 0.1156, 0.8548, 0.8859], ["O", "2i", 0.1448, 0.8475, 0.2237], ["O", "2i", 0.3588, 0.0973, 0.9272], ["O", "2i", 0.4058, 0.5913, 0.664], ["O", "2i", 0.4293, 0.2889, 0.448]], "relaxed_in": "r²SCAN+rVV10", "starting_structure": "a measured one from the Crystallography Open Database"}, "values": {"sites": {"C1": {"Vzz_1e21_V_per_m2": -3.68, "asymmetry": 0.45}, "C2": {"Vzz_1e21_V_per_m2": -1.11, "asymmetry": 0.97}, "C3": {"Vzz_1e21_V_per_m2": 1.06, "asymmetry": 0.46}, "C4": {"Vzz_1e21_V_per_m2": 1.89, "asymmetry": 0.53}, "C5": {"Vzz_1e21_V_per_m2": -3.85, "asymmetry": 0.26}, "C6": {"Vzz_1e21_V_per_m2": 3.14, "asymmetry": 0.4}, "C7": {"Vzz_1e21_V_per_m2": 2.38, "asymmetry": 0.23}, "C8": {"Vzz_1e21_V_per_m2": 2.9, "asymmetry": 0.39}, "C9": {"Vzz_1e21_V_per_m2": 1.02, "asymmetry": 0.73}, "C10": {"Vzz_1e21_V_per_m2": 3.52, "asymmetry": 0.02}, "C11": {"Vzz_1e21_V_per_m2": 1.09, "asymmetry": 0.99}, "C12": {"Vzz_1e21_V_per_m2": -3.55, "asymmetry": 0.31}, "C13": {"Vzz_1e21_V_per_m2": 1.1, "asymmetry": 0.67}, "C14": {"Vzz_1e21_V_per_m2": -3.9, "asymmetry": 0.29}, "C15": {"Vzz_1e21_V_per_m2": 3.39, "asymmetry": 0.11}, "C16": {"Vzz_1e21_V_per_m2": 2.65, "asymmetry": 0.09}, "C17": {"Vzz_1e21_V_per_m2": 2.3, "asymmetry": 0.38}, "C18": {"Vzz_1e21_V_per_m2": -3.69, "asymmetry": 0.41}, "C19": {"Vzz_1e21_V_per_m2": 1.05, "asymmetry": 0.69}, "C20": {"Vzz_1e21_V_per_m2": -1.09, "asymmetry": 0.86}, "C21": {"Vzz_1e21_V_per_m2": -3.47, "asymmetry": 0.35}, "H1": {"Vzz_1e21_V_per_m2": 2.73, "asymmetry": 0.03, "isotope": "2H", "quadrupole_coupling_size_MHz": 0.189, "highest_NQR_line_MHz": 0.143}, "H2": {"Vzz_1e21_V_per_m2": 2.88, "asymmetry": 0.08, "isotope": "2H", "quadrupole_coupling_size_MHz": 0.199, "highest_NQR_line_MHz": 0.153}, "H3": {"Vzz_1e21_V_per_m2": 2.9, "asymmetry": 0.07, "isotope": "2H", "quadrupole_coupling_size_MHz": 0.2, "highest_NQR_line_MHz": 0.154}, "H4": {"Vzz_1e21_V_per_m2": 2.87, "asymmetry": 0.03, "isotope": "2H", "quadrupole_coupling_size_MHz": 0.198, "highest_NQR_line_MHz": 0.15}, "H5": {"Vzz_1e21_V_per_m2": 2.71, "asymmetry": 0.04, "isotope": "2H", "quadrupole_coupling_size_MHz": 0.187, "highest_NQR_line_MHz": 0.142}, "H6": {"Vzz_1e21_V_per_m2": 2.86, "asymmetry": 0.04, "isotope": "2H", "quadrupole_coupling_size_MHz": 0.197, "highest_NQR_line_MHz": 0.15}, "H7": {"Vzz_1e21_V_per_m2": 2.87, "asymmetry": 0.05, "isotope": "2H", "quadrupole_coupling_size_MHz": 0.198, "highest_NQR_line_MHz": 0.151}, "H8": {"Vzz_1e21_V_per_m2": 2.79, "asymmetry": 0.06, "isotope": "2H", "quadrupole_coupling_size_MHz": 0.193, "highest_NQR_line_MHz": 0.148}, "H9": {"Vzz_1e21_V_per_m2": 2.85, "asymmetry": 0.04, "isotope": "2H", "quadrupole_coupling_size_MHz": 0.197, "highest_NQR_line_MHz": 0.15}, "H10": {"Vzz_1e21_V_per_m2": 2.77, "asymmetry": 0.06, "isotope": "2H", "quadrupole_coupling_size_MHz": 0.191, "highest_NQR_line_MHz": 0.147}, "H11": {"Vzz_1e21_V_per_m2": 2.9, "asymmetry": 0.05, "isotope": "2H", "quadrupole_coupling_size_MHz": 0.2, "highest_NQR_line_MHz": 0.153}, "H12": {"Vzz_1e21_V_per_m2": 2.76, "asymmetry": 0.08, "isotope": "2H", "quadrupole_coupling_size_MHz": 0.191, "highest_NQR_line_MHz": 0.147}, "H13": {"Vzz_1e21_V_per_m2": 2.69, "asymmetry": 0.02, "isotope": "2H", "quadrupole_coupling_size_MHz": 0.186, "highest_NQR_line_MHz": 0.14}, "H14": {"Vzz_1e21_V_per_m2": 2.64, "asymmetry": 0.03, "isotope": "2H", "quadrupole_coupling_size_MHz": 0.182, "highest_NQR_line_MHz": 0.138}, "O1": {"Vzz_1e21_V_per_m2": 14.9, "asymmetry": 0.15, "Vzz_axis": "at 26° to its shortest bond (to C)", "isotope": "17O", "quadrupole_coupling_size_MHz": 9.23, "highest_NQR_line_MHz": 2.76}, "O2": {"Vzz_1e21_V_per_m2": 17.1, "asymmetry": 0.38, "Vzz_axis": "at 30° to its shortest bond (to C)", "isotope": "17O", "quadrupole_coupling_size_MHz": 10.6, "highest_NQR_line_MHz": 3.08}, "O3": {"Vzz_1e21_V_per_m2": -13.9, "asymmetry": 0.18, "Vzz_axis": "at 89° to its shortest bond (to C)", "isotope": "17O", "quadrupole_coupling_size_MHz": 8.61, "highest_NQR_line_MHz": 2.57}, "O4": {"Vzz_1e21_V_per_m2": -14.2, "asymmetry": 0.16, "Vzz_axis": "at 89° to its shortest bond (to C)", "isotope": "17O", "quadrupole_coupling_size_MHz": 8.79, "highest_NQR_line_MHz": 2.62}, "O5": {"Vzz_1e21_V_per_m2": 15.1, "asymmetry": 0.23, "Vzz_axis": "at 27° to its shortest bond (to C)", "isotope": "17O", "quadrupole_coupling_size_MHz": 9.33, "highest_NQR_line_MHz": 2.77}}}, "ground_state": {"method": "r²SCAN+rVV10", "program": "dft", "energy_above_hull_meV_per_atom": 221, "magnetic_order": "none"}, "notes_on_the_results": {"notes": ["By Löwdin's projections, O1's p orbital along the axis of Vzz holds 1.27 electrons, and the two across it 1.70 each on average; O2's p orbital along the axis of Vzz holds 1.25 electrons, and the two across it 1.70 each on average; O5's p orbital along the axis of Vzz holds 1.27 electrons, and the two across it 1.69 each on average. These counts move charge from anions to cations, so they compare only between sites with like neighbours, and to about 0.03 electron. In our tests such counts followed large changes of a gradient, but not always those of about 10%.", "Where the asymmetry is near 1, Vzz's sign and axis say little.", "The remaining notes are on the crystal's structure and ground state.", "Its volume ends 7% smaller than in the measured structure from which it began. The calculation leaves out thermal and zero-point expansion."]}, "run_times": {"this_property": ["r²SCAN+rVV10 single point with electric field gradients (80 atoms, 60 k-points): 43 s on 16 vCPUs (Intel Xeon).", "r²SCAN+rVV10 single point (80 atoms, 60 k-points): 60 s on 16 vCPUs (Intel Xeon).", "Together these used 27 vCPU-minutes."]}}